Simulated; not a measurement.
{"formula": "VIrPd2", "space_group": "Ama2", "property": "electric field gradients and quadrupole couplings", "method": {"name": "r²SCAN", "program": "our DFT code", "known_error": "These runs use our DFT code's usual PAW data, as the ground state did."}, "notes": ["The gradients are for atoms at rest. Vzz is the tensor's principal value of largest size. A coupling is the size of eQVzz/h, for the isotope's tabulated quadrupole moment Q (Stone, IAEA, INDC(NDS)-0833, 2021). A site's number counts its element's sites in the structure's order.", "Spin–orbit coupling is left out, which can move the gradients at and beside Ir. In our tests it moved some heavy elements' by next to nothing, and Bi's in Bi₂Se₃ by over half.", "The gradients are those of the magnetic state, whose order, uneven filling of the orbitals or slight distortion can give a site a gradient or an asymmetry that the structure's symmetry forbids. Where it makes a site's atoms differ, the largest is given. An NQR line leaves out the hyperfine field of that order, which would split it.", "The remaining notes are on the crystal's structure and ground state.", "r²SCAN can give a metal moments that are too large, or that the real one lacks, and can choose the wrong order."], "caution": "Some of these results are doubtful; see the notes after them.", "values": {"sites": {"V": {"Vzz_1e21_V_per_m2": 2.0, "asymmetry": 0.15, "isotope": "51V", "quadrupole_coupling_size_MHz": 2.51, "highest_NQR_line_MHz": 0.537}, "Ir": {"Vzz_1e21_V_per_m2": -7.3, "asymmetry": 0.9, "Vzz_axis": "along a", "isotope": "191Ir", "quadrupole_coupling_size_MHz": 144, "highest_NQR_line_MHz": 81.1}, "Pd1": {"Vzz_1e21_V_per_m2": 1.98, "asymmetry": 0.84, "isotope": "105Pd", "quadrupole_coupling_size_MHz": 31.7, "highest_NQR_line_MHz": 8.6}, "Pd2": {"Vzz_1e21_V_per_m2": -2.15, "asymmetry": 0.89, "isotope": "105Pd", "quadrupole_coupling_size_MHz": 34.3, "highest_NQR_line_MHz": 9.22}}}, "structure": {"cell": {"a": 4.377, "b": 9.403, "c": 5.509}, "sites": [["V", "4b", 0.25, 0.1608, 0], ["Ir", "4b", 0.25, 0.4184, 0.2565], ["Pd", "4b", 0.25, 0.1677, 0.5063], ["Pd", "4b", 0.25, 0.4129, 0.7515]], "relaxed_in": "r²SCAN", "starting_structure": "a calculated one from the Open Quantum Materials Database"}, "ground_state": {"method": "r²SCAN", "program": "our DFT code", "energy_above_hull_meV_per_atom": 86, "magnetic_order": "antiferromagnetic", "kind_of_order_is_decided_in_this_method": false}, "notes_on_the_results": {"notes": ["By Löwdin's projections in our DFT code, Ir's d orbitals hold 7.95 electrons, and dxy + dx²−y² − (dxz + dyz)/2 − dz² is +0.06, with z along the axis of Vzz. These counts move charge from anions to cations, so they compare only between sites with like neighbours, and to about 0.03 electron. A positive imbalance makes Vzz more positive, but uneven p orbitals, which aren't counted, often outweigh it.", "The gradient at Pd1 and Pd2 is what is left of large parts that cancel. In our repeats of gradients over 0.3 × 10²¹ V/m² that passed our other checks, our DFT code's and VASP's sizes differed by over a quarter at 3 of 36 sites of Pd.", "The gradient at Ir is less sure than the known error says.", "At V, Pd1 and Pd2, a coarser mesh of k-points may change the gradient by up to a quarter, or by 0.04 × 10²¹ V/m² where it is small.", "Where the asymmetry is near 1, Vzz's sign and axis say little.", "The remaining notes are on the crystal's structure and ground state.", "The magnetic order is undecided, since the lowest states are too close to rank with confidence."]}, "run_times": {"this_property": ["Our DFT code, r²SCAN single point with electric field gradients (16 atoms, 864 k-points, spin-polarised): 4.2 min on 16 vCPUs (Intel Xeon).", "Our DFT code, r²SCAN single point with electric field gradients on a coarser k-mesh as a check (16 atoms, 405 k-points, spin-polarised): 2.6 min on 16 vCPUs (Intel Xeon).", "Our DFT code, r²SCAN single point (16 atoms, 384 k-points, spin-polarised): 96 s on 16 vCPUs (AMD EPYC).", "Together these used 2.2 vCPU-hours."]}}